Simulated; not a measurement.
{"formula": "SrAcMo2O8", "space_group": "I-4m2", "property": "effective masses", "method": {"name": "r²SCAN+U without spin–orbit coupling or phonons, as the bare bands' conductivity masses, averaged over each edge's carriers at 300 K", "program": "The DFT code and BoltzTraP2 26.3.1"}, "notes": ["A carrier's mass is the harmonic mean over directions.", "The distance to the next band is the least at one k-point, among the states within 0.1 eV of the edge.", "Spin–orbit coupling on its heavy atoms can change the masses markedly.", "The moments are held in their order, which a real crystal may have lost at 300 K. Another order, even of nearly the same energy, can halve or double a heavy mass.", "These masses can depend strongly on the U, and with the same U two codes differed by a quarter in one of our tests. Real carriers in such a crystal may hop as small polarons, which are left out.", "The remaining notes are on the crystal's structure and ground state.", "The gap in r²SCAN+U may be too narrow, but a U on Mo or W can also open a gap in a crystal that is really a metal.", "r²SCAN+U can choose the wrong magnetic order, or give one to a crystal that really has none.", "A U can give moments to a compound with one d electron that really has none, as it does the metal SrVO₃, and VO₂, whose ions really pair."], "caution": "Some of these results are doubtful; see the notes after them.", "structure": {"cell": {"a": 7.677, "c": 6.954}, "sites": [["Sr", "2a", 0, 0, 0], ["Ac", "2c", 0, 0.5, 0.25], ["Mo", "2b", 0, 0, 0.5], ["Mo", "2d", 0, 0.5, 0.75], ["O", "8i", 0.1809, 0, 0.6729], ["O", "8i", 0.3218, 0, 0.0892]], "relaxed_in": "r²SCAN+U (U = 2.7 eV on Mo)", "starting_structure": "a calculated one from the Alexandria database"}, "values": {"electron_mass_mₑ": 6.4, "electron_masses_by_direction_mₑ": {"in the ab plane": 5.8, "along c": 8.3}, "electron_density_of_states_mass_mₑ": 6.0, "effective_density_of_conduction_states_at_300_K_per_cm3": 3.7e+20, "distance_to_the_next_conduction_band_of_its_spin_eV": 0.02, "hole_mass_mₑ": 8.7, "hole_masses_by_direction_mₑ": {"in the ab plane": 6.8, "along c": 20}, "hole_density_of_states_mass_mₑ": 6.6, "effective_density_of_valence_states_at_300_K_per_cm3": 4.3e+20, "distance_to_the_next_valence_band_of_its_spin_eV": "over 3"}, "ground_state": {"method": "r²SCAN+U", "program": "dft", "energy_above_hull_meV_per_atom": 76, "magnetic_order": "antiferromagnetic"}, "notes_on_the_results": {"notes": ["Holes: 6.84 mₑ in the ab plane and 19.5 along c, with a harmonic mean of 8.73. Their density-of-states mass, with all bands and valleys, is 6.64 mₑ. At the edge's own wavevector, the next band of its spin lies 3.28 eV lower. Among the states within 0.1 eV of the edge, that vertical distance falls to about 3.11 eV.", "The magnetic cell is twice as large as the crystal's primitive cell. That folds the bands, so the next band can be the same one, brought from another wavevector."], "on_the_method": {"known_error": "We have no test on magnets or on bands as narrow as its electrons' and holes', whose masses depend strongly on the functional and the U, and whose real carriers often hop as small polarons."}}, "run_times": {"this_property": ["r²SCAN+U single point with band energies, 5 runs (24 atoms, 96 k-points, spin-polarised): from 55 s (bands at 18 k-points) to 6.8 min (bands at 320 k-points) on 16 vCPUs (Intel Xeon), summing to 18 min.", "BoltzTraP2, band interpolation and Boltzmann transport (24 atoms, 12 bands, 129 irreducible k-points): 4 s on 4 vCPUs (AMD EPYC).", "Together these used 4.9 vCPU-hours."]}}